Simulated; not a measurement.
{"formula": "RbMgH3", "space_group": "P6_3/mmc", "property": "phonon spectrum", "method": {"name": "harmonic phonons by finite displacements in r²SCAN", "program": "The DFT code for the forces and phonopy 4.13 for the interpolation, with our own scripts for the force constants and sums", "known_error": "In our tests of r²SCAN on insulators without moments, the highest optical frequency at Γ, without any longitudinal shift, was typically 1.3% from the measured one (91 crystals) and the entropy at 298 K 1.2% (62), with nine in ten within about 6 and 4%, but one soft polar mode was 30% too low."}, "notes": ["The force constants are from frozen waves at 4 distinct wavevectors, on a superlattice that is at least 11 Å across.", "The LO–TO splitting is from Born charges and ε∞ found by perturbation theory with r²SCAN.", "The sums over the modes are given whether or not the crystal survives to each temperature, and leave out anharmonicity and thermal expansion.", "An instability between the calculated wavevectors could be missed, as could a weak one to a uniform strain.", "The Debye temperature is that of a Debye spectrum with the same mean frequency, and can lie far from the usual one, which rests on the sound waves.", "The dispersion's lines are in the reciprocal axes of the conventional cell, and run from Γ up to the wave that doubles the primitive cell. A point with * is interpolated, which is least sure for the lowest branches, and can make a real mode imaginary. At ζ = 0 the longitudinal modes have their shift for that direction.", "The remaining notes are on the crystal's structure and ground state.", "The gap in r²SCAN is typically 20 to 30% too narrow, by our tests."], "values": {"has_imaginary_modes": false, "highest_frequency_cm-1": 1332, "optical_frequencies_at_gamma_cm-1": [61, 61, 64, 64, 79, 83, 87, 88, 91, 91, 94, 94, 99, 100, 100, 155, 174, 174, 175, 175, 183, 208, 208, 216, 216, 216, 255, 255, 259, 262, 262, 352, 358, 487, 524, 524, 527, 537, 537, 557, 597, 597, 602, 602, 615, 643, 662, 681, 681, 683, 708, 708, 722, 722, 761, 761, 789, 789, 819, 819, 842, 842, 843, 853, 856, 856, 880, 965, 965, 991, 1000, 1000, 1006, 1006, 1011, 1011, 1094, 1094, 1100, 1100, 1115, 1186, 1198, 1240, 1267, 1328, 1332], "frequencies_at_zone_boundary_cm-1": {"A": [34, 34, 34, 34, 59, 59, 81, 81, 81, 81, 84, 84, 93, 93, 98, 98, 98, 98, 164, 164, 174, 174, 174, 174, 212, 212, 212, 212, 243, 243, 259, 259, 259, 259, 355, 355, 501, 501, 530, 530, 530, 530, 590, 590, 600, 600, 600, 600, 675, 675, 691, 691, 691, 691, 745, 745, 745, 745, 804, 804, 804, 804, 847, 847, 849, 849, 849, 849, 876, 876, 982, 982, 982, 982, 1010, 1010, 1010, 1010, 1097, 1097, 1097, 1097, 1113, 1113, 1192, 1192, 1262, 1262, 1330, 1330], "M": [69, 71, 78, 78, 78, 80, 84, 84, 86, 88, 88, 90, 90, 91, 92, 98, 102, 106, 167, 177, 179, 182, 190, 202, 207, 210, 215, 217, 220, 226, 230, 239, 240, 248, 342, 346, 526, 546, 553, 592, 608, 611, 633, 635, 645, 653, 657, 659, 663, 679, 687, 703, 723, 727, 737, 737, 739, 758, 765, 769, 792, 797, 820, 839, 854, 891, 903, 909, 911, 925, 958, 963, 964, 989, 1004, 1008, 1046, 1047, 1060, 1064, 1083, 1084, 1128, 1162, 1194, 1228, 1242, 1258, 1293, 1298], "L": [74, 74, 75, 75, 79, 79, 85, 85, 88, 88, 88, 88, 90, 90, 94, 94, 103, 103, 172, 172, 180, 180, 197, 197, 212, 212, 214, 214, 221, 221, 236, 236, 244, 244, 344, 344, 532, 532, 577, 577, 607, 607, 636, 636, 651, 651, 658, 658, 673, 673, 705, 705, 713, 713, 731, 731, 750, 750, 762, 762, 796, 796, 848, 848, 858, 858, 905, 905, 923, 923, 955, 955, 979, 979, 1005, 1005, 1048, 1048, 1061, 1061, 1083, 1083, 1143, 1143, 1211, 1211, 1252, 1252, 1296, 1296]}, "dispersion_cm-1": {"(ζ, 0, 0)": {"ζ = 0": [0, 0, 0, 61, 61, 64, 64, 79, 83, 87, 88, 91, 91, 94, 94, 99, 100, 100, 155, 174, 175, 175, 175, 183, 208, 208, 216, 216, 216, 255, 257, 259, 262, 262, 352, 358, 487, 524, 524, 527, 537, 537, 557, 597, 597, 602, 615, 638, 643, 662, 681, 683, 708, 708, 722, 722, 746, 761, 789, 789, 819, 819, 842, 842, 843, 853, 856, 856, 880, 911, 965, 965, 991, 1000, 1006, 1006, 1011, 1011, 1012, 1094, 1100, 1100, 1115, 1182, 1186, 1198, 1240, 1267, 1328, 1332], "ζ = 1/4*": [46, 49, 69, 70, 75, 75, 75, 83, 83, 85, 91, 92, 92, 94, 95, 95, 96, 101, 159, 176, 176, 178, 180, 189, 200, 208, 216, 217, 222, 243, 246, 247, 253, 255, 348, 350, 516, 529, 537, 568, 574, 577, 594, 603, 620, 644, 646, 655, 667, 677, 677, 696, 699, 700, 703, 731, 750, 763, 777, 793, 807, 813, 825, 829, 850, 865, 880, 895, 897, 910, 963, 970, 995, 997, 1006, 1007, 1026, 1026, 1035, 1038, 1089, 1093, 1162, 1173, 1178, 1217, 1231, 1253, 1316, 1319], "ζ = 1/2": [69, 71, 78, 78, 78, 80, 84, 84, 86, 88, 88, 90, 90, 91, 92, 98, 102, 106, 167, 177, 179, 182, 190, 202, 207, 210, 215, 217, 220, 226, 230, 239, 240, 248, 342, 346, 526, 546, 553, 592, 608, 611, 633, 635, 645, 653, 657, 659, 663, 679, 687, 703, 723, 727, 737, 737, 739, 758, 765, 769, 792, 797, 820, 839, 854, 891, 903, 909, 911, 925, 958, 963, 964, 989, 1004, 1008, 1046, 1047, 1060, 1064, 1083, 1084, 1128, 1162, 1194, 1228, 1242, 1258, 1293, 1298]}, "(ζ, ζ, 0)": {"ζ = 0": [0, 0, 0, 61, 61, 64, 64, 79, 83, 87, 88, 91, 91, 94, 94, 99, 100, 100, 155, 174, 175, 175, 175, 183, 208, 208, 216, 216, 216, 255, 257, 259, 262, 262, 352, 358, 487, 524, 524, 527, 537, 537, 557, 597, 597, 602, 615, 638, 643, 662, 681, 683, 708, 708, 722, 722, 746, 761, 789, 789, 819, 819, 842, 842, 843, 853, 856, 856, 880, 911, 965, 965, 991, 1000, 1006, 1006, 1011, 1011, 1012, 1094, 1100, 1100, 1115, 1182, 1186, 1198, 1240, 1267, 1328, 1332], "ζ = 1/3*": [71, 71, 78, 78, 82, 82, 82, 83, 87, 87, 87, 91, 92, 92, 92, 97, 101, 101, 172, 172, 187, 197, 202, 202, 205, 205, 210, 223, 223, 225, 229, 234, 234, 236, 343, 343, 553, 553, 600, 600, 601, 606, 606, 654, 658, 658, 663, 671, 681, 698, 698, 700, 700, 702, 728, 728, 768, 768, 770, 771, 771, 774, 863, 863, 870, 877, 884, 901, 901, 912, 948, 948, 987, 988, 1020, 1020, 1044, 1044, 1057, 1061, 1061, 1065, 1150, 1150, 1228, 1228, 1248, 1248, 1283, 1287], "ζ = 1/2": [69, 71, 78, 78, 78, 80, 84, 84, 86, 88, 88, 90, 90, 91, 92, 98, 102, 106, 167, 177, 179, 182, 190, 202, 207, 210, 215, 217, 220, 226, 230, 239, 240, 248, 342, 346, 526, 546, 553, 592, 608, 611, 633, 635, 645, 653, 657, 659, 663, 679, 687, 703, 723, 727, 737, 737, 739, 758, 765, 769, 792, 797, 820, 839, 854, 891, 903, 909, 911, 925, 958, 963, 964, 989, 1004, 1008, 1046, 1047, 1060, 1064, 1083, 1084, 1128, 1162, 1194, 1228, 1242, 1258, 1293, 1298]}, "(0, 0, ζ)": {"ζ = 0": [0, 0, 0, 61, 61, 64, 64, 79, 83, 87, 88, 91, 91, 94, 94, 99, 100, 100, 156, 174, 174, 175, 175, 183, 208, 208, 216, 216, 216, 255, 255, 260, 262, 262, 352, 358, 487, 524, 524, 527, 537, 537, 557, 597, 597, 602, 602, 615, 662, 681, 681, 683, 708, 708, 722, 722, 761, 761, 789, 789, 819, 819, 842, 842, 843, 853, 856, 856, 871, 880, 965, 965, 1000, 1000, 1006, 1006, 1011, 1011, 1094, 1094, 1100, 1100, 1111, 1115, 1186, 1198, 1256, 1267, 1328, 1332], "ζ = 1/4*": [18, 18, 32, 50, 50, 73, 73, 76, 82, 86, 88, 88, 90, 96, 96, 97, 100, 100, 158, 174, 174, 175, 175, 175, 209, 209, 214, 214, 226, 255, 256, 256, 261, 261, 353, 357, 491, 516, 526, 526, 535, 535, 570, 598, 598, 601, 601, 607, 667, 681, 684, 684, 701, 701, 731, 731, 756, 756, 794, 794, 814, 814, 844, 844, 844, 851, 854, 854, 873, 879, 970, 970, 994, 994, 1008, 1008, 1011, 1011, 1095, 1095, 1099, 1099, 1112, 1114, 1188, 1196, 1258, 1266, 1329, 1331], "ζ = 1/2": [34, 34, 34, 34, 59, 59, 81, 81, 81, 81, 84, 84, 93, 93, 98, 98, 98, 98, 164, 164, 174, 174, 174, 174, 212, 212, 212, 212, 243, 243, 259, 259, 259, 259, 355, 355, 501, 501, 530, 530, 530, 530, 590, 590, 600, 600, 600, 600, 675, 675, 691, 691, 691, 691, 745, 745, 745, 745, 804, 804, 804, 804, 847, 847, 849, 849, 849, 849, 876, 876, 982, 982, 982, 982, 1010, 1010, 1010, 1010, 1097, 1097, 1097, 1097, 1113, 1113, 1192, 1192, 1262, 1262, 1330, 1330]}}, "density_of_states": {"bin_width_cm-1": 100, "percent_of_modes": [19, 8, 11, 2, 0, 6, 12, 10, 8, 6, 9, 3, 5, 1]}, "mean_frequency_cm-1": 579, "mean_frequency_by_element_cm-1": {"Rb": 90, "Mg": 240, "H": 855}, "debye_temperature_of_the_mean_frequency_K": 1111, "widest_gap_cm-1": 129, "branch_groups": [{"branches": 18, "range_cm-1": [0, 106], "kinetic_energy_percent": {"Rb": 95}}, {"branches": 16, "range_cm-1": [155, 262], "kinetic_energy_percent": {"Mg": 91}}, {"branches": 2, "range_cm-1": [342, 358], "kinetic_energy_percent": {"Mg": 98}}, {"branches": 34, "range_cm-1": [487, 925], "kinetic_energy_percent": {"H": 98}}, {"branches": 12, "range_cm-1": [935, 1100], "kinetic_energy_percent": {"H": 99}}, {"branches": 6, "range_cm-1": [1111, 1267], "kinetic_energy_percent": {"H": 99}}, {"branches": 2, "range_cm-1": [1283, 1332], "kinetic_energy_percent": {"H": 100}}], "zero_point_energy_meV_per_atom": 107.7, "vibrational_free_energy_meV_per_atom": {"50 K": 107, "100 K": 105, "200 K": 97, "298 K": 83, "600 K": 12, "1000 K": -131}, "vibrational_entropy_J_per_K_mol_atoms": {"50 K": 1.9, "100 K": 5.4, "200 K": 11.3, "298 K": 16.2, "600 K": 28.4, "1000 K": 39.6}, "isochoric_heat_capacity_J_per_K_mol_atoms": {"50 K": 3.6, "100 K": 6.8, "200 K": 10.6, "298 K": 14.1, "600 K": 20.4, "1000 K": 23.0}, "isochoric_specific_heat_at_298_K_J_per_g_K": 0.624, "mean_on_site_force_constant_N_per_m": {"Rb": 46, "Mg": 104, "H": 46}, "rms_displacement_along_one_axis_at_298_K_Å": {"Rb": 0.115, "Mg": 0.099, "H": 0.162}, "rms_displacement_along_one_axis_at_0_K_Å": {"Rb": 0.049, "Mg": 0.058, "H": 0.147}, "rms_displacement_by_axis_at_298_K_Å": {"Rb": {"c": 0.12, "perpendicular to c": 0.113}, "Mg": {"c": 0.095, "perpendicular to c": 0.101}, "H": {"c": 0.161, "perpendicular to c": 0.163}}}, "structure": {"cell": {"a": 5.885, "c": 14.271}, "sites": [["Rb", "2b", 0, 0, 0.25], ["Rb", "4f", "1/3", "2/3", 0.0956], ["Mg", "2a", 0, 0, 0], ["Mg", "4f", "1/3", "2/3", 0.654], ["H", "6h", 0.5239, 0.0478, 0.25], ["H", "12k", 0.166, 0.332, 0.5798]], "relaxed_in": "r²SCAN", "starting_structure": "a calculated one from the Materials Project"}, "ground_state": {"method": "r²SCAN", "program": "dft", "energy_above_hull_meV_per_atom": 0, "magnetic_order": "none"}, "notes_on_the_results": {"notes": ["The optical frequencies at Γ are without the shift of the longitudinal modes, which takes none above the highest.", "The zone's boundary is listed only where a wave doubles the cell. The softest mode there has 79% of its kinetic energy on Rb and 19% on Mg, and moves the atoms mostly perpendicular to c."]}, "run_times": {"this_property": ["r²SCAN single point (30 atoms, 72 k-points): 15 s on 4 vCPUs (AMD EPYC).", "r²SCAN single point, 49 runs: from 11 s (30 atoms, 72 k-points) to 36 s (60 atoms, 36 k-points) on 16 vCPUs (AMD EPYC), summing to 20 min.", "r²SCAN DFPT permittivity and Born charges with their ground state (30 atoms, 32 k-points, further k-points of its own for the field's response): 18 s on 16 vCPUs (AMD EPYC).", "phonopy, phonon spectrum and thermal properties from given force constants (30 atoms): 6 s on 4 vCPUs (AMD EPYC).", "phonopy, phonon density of states from given force constants (30 atoms): 3 s on 4 vCPUs (AMD EPYC).", "phonopy, phonon dispersion from given force constants (30 atoms): 2 s on 4 vCPUs (AMD EPYC).", "Together these used 5.4 vCPU-hours."]}}